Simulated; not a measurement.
{"formula": "Ca2Au3As", "space_group": "Fmmm", "property": "relaxed structure and formation energy", "method": {"name": "r²SCAN", "program": "dft", "known_error": "On alloys and other crystals with few anions or none in our tests, it missed measured formation enthalpies by 0.05 eV per atom and volumes by 1.5% on average. Its competing phases and elements may have used any of our builds. Put on one zero, their energies agreed within 0.13 meV per atom in nine of ten, but about one magnetic run in fifty ended in another state."}, "notes": ["A learned potential took the relaxation's first steps, and DFT finished it. No distortion of lower symmetry was looked for, except any that an order of spins or orbitals brings, so the crystal may be unstable against one.", "The values with spin–orbit coupling rest on a further run, with no atom moved. All the others leave it out.", "The hull is built from a list of measured and predicted phases of these elements, in the same method. Most of those were relaxed by a learned potential and then loosely by DFT, which in a few left the potential's cell as it was.", "In our tests the cohesive energies of 22 transition metals missed by 0.4 eV per atom on average, and a compound carries its elements' errors in proportion.", "The states at the Fermi level are averaged over about 0.1 eV.", "A label such as Ca1 counts that element's sites, in the structure's order.", "The formation energy is relative to fcc Ca, fcc Au and black As (not its usual form).", "Our list of phases has no other structure of this formula, so none was compared."], "values": {"formation_energy_eV_per_atom": -0.842, "energy_above_hull_meV_per_atom": 36, "cohesive_energy_eV_per_atom": 3.73, "band_gap_eV": 0.0, "states_at_fermi_level_per_eV_per_atom": 0.33, "unenhanced_sommerfeld_coefficient_mJ_per_K2_per_mol_of_atoms": 0.78, "density_g_per_cm3": 9.15, "volume_Å3_per_atom": 22.58, "magnetic_order": "none", "formation_energy_with_spin_orbit_eV_per_atom": -0.846, "band_gap_with_spin_orbit_eV": 0.0, "states_at_fermi_level_with_spin_orbit_per_eV_per_atom": 0.35, "dimensions_of_bonding": 3, "is_polar": false, "nearest_neighbours_Å": {"Au–As": 2.55, "Ca–Au": 3.2}, "neighbours": {"Ca1": "8 Au at 3.20 Å, 4 As at 3.25 Å and 2 Ca at 3.76 Å", "Ca2": "10 Au (4 at 3.24, 2 at 3.25 and 4 at 3.27 Å), 2 As at 3.26 Å and 1 Ca at 3.56 Å", "Au1": "1 As at 2.58 Å, 2 Au at 2.71 Å and 6 Ca (4 at 3.20 and 2 at 3.25 Å)", "Au2": "1 As at 2.55 Å, 2 Au at 2.71 Å and 6 Ca (2 at 3.20, 2 at 3.24 and 2 at 3.27 Å)", "As": "3 Au (2 at 2.55 and 1 at 2.58 Å) and 6 Ca (4 at 3.25 and 2 at 3.26 Å)"}, "lowest_mixture_of_other_formulas": [{"formula": "CaAu2", "space_group": "Imma", "share_of_atoms": 0.5, "formation_energy_eV_per_atom": -0.763, "structure_is_from": "the Materials Project"}, {"formula": "CaAuAs", "space_group": "P6_3/mmc", "share_of_atoms": 0.5, "formation_energy_eV_per_atom": -0.992, "structure_is_from": "the Materials Project"}], "energy_above_that_mixture_meV_per_atom": 36}, "structure": {"cell": {"a": 7.517, "b": 9.129, "c": 15.791}, "sites": [["Ca", "8f", 0.25, 0.25, 0.25], ["Ca", "8g", 0.2371, 0, 0], ["Au", "8i", 0, 0, 0.1722], ["Au", "16m", 0, 0.2436, 0.4143], ["As", "8i", 0, 0, 0.3357]], "relaxed_in": "r²SCAN", "before_relaxation": {"source": "a calculated one from the Alexandria database", "space_group": "Fmmm", "cell": {"a": 7.546, "b": 9.259, "c": 15.918}, "sites": [["Ca", "8f", 0.25, 0.25, 0.25], ["Ca", "8g", 0.2373, 0, 0], ["Au", "8i", 0, 0, 0.1721], ["Au", "16m", 0, 0.2435, 0.4139], ["As", "8i", 0, 0, 0.3359]]}}, "notes_on_the_results": {"notes": ["Through its 4 As, Ca1 shares edges with 4 Ca, and corners with 12 Ca (Ca–As–Ca 89 to 133°). Through its 2 As, Ca2 shares an edge with 1 Ca, and corners with 8 Ca (Ca–As–Ca 89 to 133°). That count leaves out Au.", "The relaxed crystal is itself among the listed phases, one from Alexandria.", "No lower state came from starting with parallel spins."]}, "run_times": {"relaxation_and_ground_state": ["The learned potential PET-MAD, first guess at the structure, which DFT may not use (12 atoms): 17 s on 4 vCPUs (Intel Xeon).", "r²SCAN single point, 5 runs (12 atoms): from 13 s (128 k-points, light settings) to 39 s (128 k-points, spin-polarised, light settings) on 4 vCPUs (Intel Xeon), summing to 2.4 min.", "r²SCAN relaxation (12 atoms, 189 k-points, 5 steps): 42 s on 4 vCPUs (Intel Xeon 6975P-C).", "r²SCAN single point with band energies (12 atoms, 189 k-points, bands at 137 k-points): 1.7 min on 4 vCPUs (Intel Xeon Platinum 8488C).", "r²SCAN single point with density of states (12 atoms, 75 k-points, 600-point k-mesh for the density of states): 25 s on 4 vCPUs (Intel Xeon 6975P-C).", "r²SCAN+SOC single point with density of states (12 atoms, 75 k-points, 600-point k-mesh for the density of states): 1.8 min on 4 vCPUs (Intel Xeon 6975P-C).", "Together these used 29 vCPU-minutes."]}}